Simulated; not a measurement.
{"formula": "K3NpO4(OH)2·2H2O", "space_group": "P2_1/c", "property": "electric field gradients and quadrupole couplings", "method": {"name": "r²SCAN", "program": "dft", "known_error": "In our tests on 74 crystals, 83 quadrupole couplings of various elements lay typically 10% from the measured ones, and within 25% four times in five, though small ones can be far off."}, "notes": ["The gradients are for atoms at rest. Vzz is the tensor's principal value of largest size. A coupling is the size of eQVzz/h, for the isotope's tabulated quadrupole moment Q (Stone, IAEA, INDC(NDS)-0833, 2021). A site's number counts its element's sites in the structure's order. The gradients are calculated with harder PAW data than usual, which can change the gradients at elements other than Np by about a tenth.", "Spin–orbit coupling is left out, which can move the gradients at and beside Np. In our tests it moved some heavy elements' by next to nothing, and Bi's in Bi₂Se₃ by over half.", "Our tests had no ²H. Where water or a CH₃, NH₃ or NH₄ group turns, a measured coupling is an average, and can be far smaller.", "The remaining notes are on the crystal's structure and ground state.", "Where empty 5f levels set the gap, that in r²SCAN can be far narrower than a hybrid functional's, and we haven't tested it against measurement.", "With spin–orbit coupling a gap in r²SCAN is usually too narrow, so it needn't be nearer the real one than the gap without."], "caution": "Some of these results are doubtful; see the notes after them.", "values": {"sites": {"K1": {"Vzz_1e21_V_per_m2": 1.91, "asymmetry": 0.45, "isotope": "39K", "quadrupole_coupling_size_MHz": 2.79, "highest_NQR_line_MHz": 1.44}, "K2": {"Vzz_1e21_V_per_m2": 0.99, "asymmetry": 0.77, "isotope": "39K", "quadrupole_coupling_size_MHz": 1.44, "highest_NQR_line_MHz": 0.788}, "Np": {"Vzz_1e21_V_per_m2": -64.8, "asymmetry": 0.61, "Vzz_axis": "at 89° to its shortest bond (to O)"}, "O1": {"Vzz_1e21_V_per_m2": -3.63, "asymmetry": 0.98, "isotope": "17O", "quadrupole_coupling_size_MHz": 2.25, "highest_NQR_line_MHz": 0.597}, "O2": {"Vzz_1e21_V_per_m2": 3.72, "asymmetry": 0.71, "isotope": "17O", "quadrupole_coupling_size_MHz": 2.3, "highest_NQR_line_MHz": 0.638}, "O3": {"Vzz_1e21_V_per_m2": 10.7, "asymmetry": 0.36, "isotope": "17O", "quadrupole_coupling_size_MHz": 6.65, "highest_NQR_line_MHz": 1.95}, "O4": {"Vzz_1e21_V_per_m2": -11.8, "asymmetry": 0.93, "isotope": "17O", "quadrupole_coupling_size_MHz": 7.33, "highest_NQR_line_MHz": 1.96}, "H1": {"Vzz_1e21_V_per_m2": 3.7, "asymmetry": 0.03, "isotope": "2H", "quadrupole_coupling_size_MHz": 0.256, "highest_NQR_line_MHz": 0.194}, "H2": {"Vzz_1e21_V_per_m2": 2.49, "asymmetry": 0.16, "isotope": "2H", "quadrupole_coupling_size_MHz": 0.172, "highest_NQR_line_MHz": 0.136}, "H3": {"Vzz_1e21_V_per_m2": 3.1, "asymmetry": 0.11, "isotope": "2H", "quadrupole_coupling_size_MHz": 0.214, "highest_NQR_line_MHz": 0.167}}}, "structure": {"cell": {"a": 7.8, "b": 8.35, "c": 7.712, "beta": 119.4}, "sites": [["K", "2a", 0, 0, 0], ["K", "4e", 0.4133, 0.1943, 0.4595], ["Np", "2c", 0, 0, 0.5], ["O", "4e", 0.1347, 0.1954, 0.5793], ["O", "4e", 0.1714, 0.5657, 0.903], ["O", "4e", 0.224, 0.6048, 0.3206], ["O", "4e", 0.4467, 0.5025, 0.6879], ["H", "4e", 0.1916, 0.7155, 0.3328], ["H", "4e", 0.3634, 0.5406, 0.5479], ["H", "4e", 0.4306, 0.5378, 0.3032]], "relaxed_in": "r²SCAN", "starting_structure": "a calculated one from the Materials Project"}, "ground_state": {"method": "r²SCAN", "program": "dft", "energy_above_hull_meV_per_atom": 0, "magnetic_order": "none"}, "notes_on_the_results": {"notes": ["Where the asymmetry is near 1, Vzz's sign and axis say little."]}, "run_times": {"this_property": ["r²SCAN single point with electric field gradients (36 atoms, 90 k-points, 800 eV cutoff): 51 s on 16 vCPUs (AMD EPYC)."]}}